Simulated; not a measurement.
{"formula": "Ba2ZrTiN4", "space_group": "P4mm", "property": "second-order optical susceptibility", "method": {"name": "r²SCAN perturbation theory to third order, for the electrons at low frequency with the ions held", "program": "The DFT code, with our own scripts for the figures over directions", "known_error": "In our tests on CdTe, ZnGeP₂, GaAs and ZnO, whose gaps in r²SCAN are under 1.5 eV, the largest entries were 1.2, 1.2, 1.35 and 3.2 times those measured with infrared light (ZnO's by Zu et al., arXiv:2304.14532), and a smaller entry was far rougher."}, "notes": ["The response has local fields but no excitons, and keeps r²SCAN's own gap, which is about 1.2 eV on its k-mesh, though a mesh can miss the band edges.", "d is half of χ⁽²⁾, in Voigt's notation with x, y and z along a, b and c. Symmetry, and Kleinman's at low frequency, gives the entries that aren't listed, and all change sign in the inverted crystal.", "A powder's d is Kurtz and Perry's root mean square over orientations, which ignores phase matching. The largest d is a size, without its sign.", "The remaining notes are on the crystal's structure and ground state.", "The gap in r²SCAN is typically 20 to 30% too narrow, by our tests."], "values": {"powder_d_pm_per_V": 22.8, "largest_d_with_pump_and_harmonic_polarised_alike_pm_per_V": 27.4, "light_polarised_for_that_d": "at θ = 44° from z, at any φ", "d_pm_per_V": {"d33": -20.7, "d31": -18.9}, "refractive_indices_for_light_polarised": {"across c": 2.714, "along c": 2.599}, "miller_ratio_pm_per_V": 0.097}, "structure": {"cell": {"a": 4.066, "c": 8.283}, "sites": [["Ba", "1a", 0, 0, 0], ["Ba", "1b", 0.5, 0.5, 0.3191], ["Zr", "1a", 0, 0, 0.5948], ["Ti", "1b", 0.5, 0.5, 0.7635], ["N", "1a", 0, 0, 0.3531], ["N", "1b", 0.5, 0.5, 0.9816], ["N", "2c", 0.5, 0, 0.6924]], "relaxed_in": "r²SCAN", "starting_structure": "a calculated one from the Open Quantum Materials Database"}, "ground_state": {"method": "r²SCAN", "program": "dft", "energy_above_hull_meV_per_atom": 8, "magnetic_order": "none"}, "notes_on_the_results": {"notes": ["Miller's ratio is the powder's d over the cube of the mean linear susceptibility. The run bounds its own numerical error at 0.17 pm/V in an entry of d."]}, "run_times": {"this_property": ["r²SCAN DFPT Raman tensors and χ⁽²⁾ with their ground state (8 atoms, 108 k-points, 500-point k-mesh for the density and further k-points of its own for the field's response): 48 s on 16 vCPUs (AMD EPYC)."]}}